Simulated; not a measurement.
{"formula": "YAu3", "space_group": "Pmmn", "property": "relaxed structure and ground state", "method": {"name": "r²SCAN+rVV10", "program": "dft", "spin_orbit_shift_from": {"band gap": "r²SCAN+rVV10+SOC", "formation energy": "r²SCAN+rVV10+SOC"}, "in_general": "The crystal is relaxed with density functional theory in a plane-wave PAW code, using r²SCAN+rVV10, with spin. That is r²SCAN, a meta-GGA functional, with the nonlocal rVV10 term for dispersion forces. DFT starts from a learned potential's guess (PET-MAD or PET-OMat) where that lies near the starting structure, and from the starting structure too where the guess goes far. A few collinear magnetic orders are tried wherever a moment survives, and the relaxation keeps the starting symmetry unless such an order lowers it. All this is at 0 K, for perfectly ordered crystals, without zero-point energy, spin–orbit coupling or a Hubbard U."}, "values": {"volume_Å3_per_atom": 19.47, "density_g_per_cm3": 14.49, "formation_energy_eV_per_atom": -0.751, "cohesive_energy_eV_per_atom": 4.7, "band_gap_eV": 0.0, "formation_energy_with_spin_orbit_eV_per_atom": -0.752, "band_gap_with_spin_orbit_eV": 0.0, "magnetic_order": "none"}, "structure": {"origin_choice": 2, "cell": {"a": 4.988, "b": 6.129, "c": 5.096}, "sites": [["Y", "2a", 0.25, 0.25, 0.1558], ["Au", "2b", 0.25, 0.75, 0.169], ["Au", "4e", 0.25, 0.5072, 0.6608]], "relaxed_in": "r²SCAN+rVV10", "starting_structure": "a calculated one from the Materials Project", "before_relaxation": {"space_group": "Pmmn", "origin_choice": 2, "cell": {"a": 5, "b": 6.228, "c": 5.103}, "sites": [["Y", "2a", 0.25, 0.25, 0.1555], ["Au", "2b", 0.25, 0.75, 0.1691], ["Au", "4e", 0.25, 0.5077, 0.6614]]}}, "notes_on_the_results": {"notes": ["Relaxed YAu₃: space group Pmmn, 8 atoms in the primitive cell, 19.47 Å³ per atom, 14.49 g/cm³", "Neighbours: Y has 12 Au at 2.97 to 3.07 Å [anticuboctahedron]. Au1 has 8 Au (2 at 2.91, 2 at 2.99 and 4 at 3.08 Å) and 4 Y (2 at 2.99 and 2 at 3.07 Å) [anticuboctahedron]. Au2 has 8 Au at 2.91 to 3.15 Å and 4 Y (1 at 2.97, 1 at 3.02 and 2 at 3.05 Å) [anticuboctahedron].", "Formation energy: −0.751 eV per atom, from hcp Y (space group P6_3/mmc, ferromagnetic in r²SCAN+rVV10, unlike the real metal; the moments lower it by about 40 meV per atom) and fcc Au (space group Fm-3m).", "Magnetism: no moments. No lower state came from starting with parallel spins.", "Band gap (r²SCAN+rVV10): none, so it is a metal. The density of states at the Fermi level, averaged over about 0.1 eV, is 0.32 per eV per atom.", "In r²SCAN+rVV10 it is a metal with spin–orbit coupling and without it. The coupling hardly changes the density of states at the Fermi level.", "In r²SCAN+rVV10 the coupling lowers the formation energy by 0.001 eV per atom, to −0.752."]}, "run_times": {"this_calculation": ["r²SCAN+rVV10 single point, 4 runs (8 atoms): from 8 s (72 k-points, spin-polarised) to 26 s (200 k-points, spin-polarised, light settings) on 4 vCPUs (AMD EPYC), summing to 63 s.", "r²SCAN+rVV10 single point (8 atoms, 588 k-points): 7 s on 16 vCPUs (AMD EPYC).", "r²SCAN+rVV10 relaxation, 2 runs (8 atoms): 9 s (240 k-points, 6 steps) and 13 s (588 k-points, 5 steps) on 16 vCPUs (AMD EPYC).", "r²SCAN+rVV10 single point with band energies (8 atoms, 300 k-points, bands at 255 k-points): 8 s on 16 vCPUs (AMD EPYC).", "r²SCAN+rVV10 single point with density of states (8 atoms, 108 k-points, 864-point k-mesh for the density of states): 12 s on 16 vCPUs (AMD EPYC).", "r²SCAN+rVV10+SOC single point with density of states (8 atoms, 108 k-points, 864-point k-mesh for the density of states): 31 s on 16 vCPUs (AMD EPYC).", "Together these used 26 vCPU-minutes."]}}